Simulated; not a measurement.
{"formula": "TiMnCoSn", "space_group": "F-43m", "property": "lattice thermal conductivity", "of": {"temperature_K": 300}, "method": {"name": "the phonons' Boltzmann equation with three-phonon, four-phonon and isotope scattering but none by electrons or spins, and wave-like tunnelling between branches, on forces from r²SCAN", "program": "The DFT code, phono3py 4.13 and FourPhonon 1.3, with our own scripts for the force constants", "known_error": "In our test on six metals, against the lattice's part in published calculations that have the electrons' scattering, three came within 15% and three were about 2 to 4 times too high, and four carbides and nitrides that we checked for their high values were 4 to 9 times too high."}, "notes": ["The crystal is taken as perfectly ordered, and any mixing of its elements on one kind of site, as in a solid solution, would usually lower the conductivity, and greatly if their masses differ widely.", "The conductivity is a mean over directions, for the perfect lattice as it is at 0 K, whether or not that survives to this temperature.", "The force constants were fitted to the forces in 84 randomly displaced supercells, without the long-range forces of Born charges, which need a gap.", "The forces are those of the ferrimagnetic state that was calculated, at 0 K. Heat that the spins carry is left out, and so is their scattering of phonons. That scattering would lower the lattice's part, above all where the spins are disordered.", "In r²SCAN the crystal has no gap, or one of under 0.1 eV. Heat that electrons carry, which is most of a good metal's, is left out, and so is their scattering of phonons. In our test, InAs, InSb and black phosphorus, whose calculated gaps are under 0.1 eV, came within 13% of their measured conductivities. Cu, TiC and θ-TaN came within 15% of the lattice's part in published calculations that have that scattering, but W was 4 times as high. Al was about 2 to 3.5 times as high as published even without it. TiN, HfN, TaC and NbC, which were checked for their high values, were 4 to 9 times as high as published lattice parts.", "The strongest bonds set the cubic forces' share, which says little of a loosely held atom.", "The carriers' medians are weighted by the heat that each mode carries, and that of the free path needn't be the product of the other two. These medians follow whichever modes still carry the heat, so more scattering can raise them.", "Branches are counted from the lowest at each wavevector.", "The phonons' mesh has 3,375 wavevectors, and a listed mode's share of the heat is that of all its equivalent wavevectors together. The modes nearest Γ also stand for the longer waves that the mesh misses, so their shares, and those of the lowest frequencies, depend on the mesh.", "Tunnelling between branches is in the conductivity, and is left out of the shares of the heat and of the medians.", "The heat capacity and the diffusivity too are the vibrations' alone.", "The supercells' electrons are smeared by 0.2 eV, which weakens any anomaly that comes from the Fermi surface.", "Wavevectors q are in the reciprocal axes of the conventional cell.", "The values leave out spin–orbit coupling.", "The remaining notes are on the crystal's structure and ground state.", "r²SCAN puts the magnetic metals Cr, Fe and Co too low in energy beside many of their compounds, so one that has been made can seem unstable, most of all where that element is among its competing phases.", "r²SCAN can give a metal moments that are too large, or that the real one lacks, and can choose the wrong order."], "values": {"conductivity_W_per_m_K": 3.3, "isotopically_pure_conductivity_W_per_m_K": 3.3, "conductivity_in_100_nm_grains_W_per_m_K": 2.5, "frequency_below_which_heat_is_carried_in_100_nm_grains_cm-1": {"50%": 61, "90%": 155}, "percent_of_heat_by_the_lowest_three_branches_in_100_nm_grains": 82, "lattice_thermal_diffusivity_mm2_per_s": 1.3, "isochoric_heat_capacity_MJ_per_m3_K": 2.59, "heat_carriers": {"median_free_path_nm": 13, "median_speed_km_per_s": 2.3, "median_lifetime_ps": 5.0, "percent_of_heat_capacity_that_carries_half_the_heat": 1.3}, "frequency_below_which_heat_is_carried_cm-1": {"50%": 53, "90%": 146}, "percent_of_heat_by_frequency_cm-1": {"0 to 40": 36, "40 to 60": 23, "60 to 80": 16, "80 to 100": 4, "100 to 120": 5, "120 to 140": 4, "140 to 160": 6, "160 to 180": 3, "over 180": 4}, "percent_of_heat_by_branch": {"1": 32, "2": 24, "3": 30, "4": 3, "5": 3, "6": 3, "7 to 12": 6}, "modes_that_carry_the_most_heat": [{"branch": 3, "at": "q = (1/15, 1/15, 1/15)", "equivalent_wavevectors": 8, "frequency_cm-1": 33, "speed_km_per_s": 5.1, "lifetime_ps": 30, "percent_of_heat": 7.6}, {"branch": 3, "at": "q = (1/5, 1/15, 1/15)", "equivalent_wavevectors": 24, "frequency_cm-1": 55, "speed_km_per_s": 4.5, "lifetime_ps": 8.5, "percent_of_heat": 3.6}, {"branch": 2, "at": "q = (2/15, 0, 0)", "equivalent_wavevectors": 6, "frequency_cm-1": 22, "speed_km_per_s": 3.1, "lifetime_ps": 51, "percent_of_heat": 3.3}, {"branch": 1, "at": "q = (2/15, 0, 0)", "equivalent_wavevectors": 6, "frequency_cm-1": 22, "speed_km_per_s": 3.1, "lifetime_ps": 51, "percent_of_heat": 3.3}, {"branch": 1, "at": "q = (1/5, 1/15, 1/15)", "equivalent_wavevectors": 24, "frequency_cm-1": 24, "speed_km_per_s": 3.3, "lifetime_ps": 15, "percent_of_heat": 3.2}, {"branch": 3, "at": "q = (2/15, 0, 0)", "equivalent_wavevectors": 6, "frequency_cm-1": 29, "speed_km_per_s": 4.0, "lifetime_ps": 25, "percent_of_heat": 2.8}, {"branch": 2, "at": "q = (1/5, 1/15, 1/15)", "equivalent_wavevectors": 24, "frequency_cm-1": 33, "speed_km_per_s": 2.9, "lifetime_ps": 15, "percent_of_heat": 2.6}, {"branch": 3, "at": "q = (2/15, 2/15, 0)", "equivalent_wavevectors": 12, "frequency_cm-1": 50, "speed_km_per_s": 4.6, "lifetime_ps": 9.8, "percent_of_heat": 2.4}], "heat_capacity_weighted_anharmonic_linewidth_percent_of_frequency": 2.8, "cubic_forces_at_classical_thermal_displacements_percent_of_harmonic": 18, "four_phonon_percent_of_heat_carrying_phonons_scattering": 7, "tunnelling_percent_of_conductivity": 9}, "structure": {"cell": {"a": 6.228}, "sites": [["Ti", "4a", 0, 0, 0], ["Mn", "4c", 0.25, 0.25, 0.25], ["Co", "4d", 0.75, 0.75, 0.75], ["Sn", "4b", 0.5, 0.5, 0.5]], "relaxed_in": "r²SCAN", "starting_structure": "a calculated one from the Open Quantum Materials Database"}, "ground_state": {"method": "r²SCAN", "program": "dft", "energy_above_hull_meV_per_atom": 139, "magnetic_order": "ferrimagnetic"}, "notes_on_the_results": {"notes": ["The conductivity would be 7% higher without four-phonon scattering, and unchanged in the relaxation-time approximation.", "Our own correction for the longest sound waves, which phono3py's mesh samples poorly, gives 9% of the conductivity.", "The grains' walls are taken to scatter every phonon. The conductivity in grains includes 0.25 W/(m K) of tunnelling, which was calculated again with the walls' scattering added to the modes' widths.", "Tunnelling isn't calculated again for the mean values without four-phonon scattering and with one isotope of each element, but is held at 0.29 W/(m K).", "By the fitted force constants, the lowest optical mode at Γ is 147 cm⁻¹, with 73% of its kinetic energy on Co and 19% on Mn; and the lowest mode of the waves that double the cell, at X, is 57 cm⁻¹, moving the atoms mostly across the wavevector, with 49% of its kinetic energy on Sn, 29% on Co and 21% on Mn. A mode can be low because its atoms are heavy, so these shares needn't show which atom is held most loosely.", "A separate calculation of its harmonic spectrum, by frozen waves, found no imaginary mode at its own wavevectors."]}, "run_times": {"this_property": ["Drawing of randomly displaced supercells: 1 s on 4 vCPUs (AMD EPYC).", "r²SCAN single point, 88 runs (spin-polarised): from 12 s (16 atoms, 4×4×4 k-mesh) to 2.3 min (32 atoms, 96 k-points) on 16 vCPUs (AMD EPYC), summing to 77 min.", "phono3py and FourPhonon, phonon Boltzmann transport with three-phonon scattering and randomly sampled four-phonon processes, after a fit of force constants to given forces (4 atoms, 3,375 three-phonon q-points): 98 s on 16 vCPUs (AMD EPYC).", "Together these used 21 vCPU-hours."]}}